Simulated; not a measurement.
{"formula": "La6BiSb5", "space_group": "C2/m", "property": "electric field gradients and quadrupole couplings", "method": {"name": "r²SCAN+rVV10", "program": "dft", "known_error": "In our tests on 74 crystals, 83 quadrupole couplings of various elements lay typically 10% from the measured ones, and within 25% four times in five, though small ones can be far off."}, "notes": ["Spin–orbit coupling is left out, which can move the gradients at and beside Bi and Sb. In our tests it moved some heavy elements' by next to nothing, and Bi's in Bi₂Se₃ by over half."], "caution": "Some of these results are doubtful; see the notes after them.", "values": {"sites": null}, "structure": {"cell": {"a": 8.019, "b": 13.885, "c": 8.019, "beta": 109.45}, "sites": [["La", "4i", 0.2522, 0, 0.7488], ["La", "8j", 0.2482, 0.332, 0.7485], ["Bi", "2a", 0, 0, 0], ["Sb", "2d", 0, 0.5, 0.5], ["Sb", "4g", 0, 0.3332, 0], ["Sb", "4h", 0, 0.1659, 0.5]], "relaxed_in": "r²SCAN+rVV10", "starting_structure": "a calculated one from the Alexandria database"}, "ground_state": {"method": "r²SCAN+rVV10", "program": "dft", "energy_above_hull_meV_per_atom": 0, "magnetic_order": "none"}, "notes_on_the_results": {"notes": ["The gradients are for atoms at rest. Vzz is the tensor's principal value of largest size, in 10²¹ V/m², and η its asymmetry. C_Q is the size of eQVzz/h, for ²⁰⁹Bi, which has spin 9/2 and Q = −422 mb (arXiv:2503.19488). A site's number counts its element's sites in the structure's order. None is given as a value, since a gradient at Bi didn't settle.", "The gradient at Bi didn't settle, since its Vzz of about −0.07 changes by 0.06 on a coarser mesh of k-points.", "Vzz at other sites: La1 +0.33, La2 +0.37, Sb1 −0.64, Sb2 +0.13, Sb3 +0.31.", "At another element's site that isn't called unsure, a coarser mesh of k-points may change the gradient by up to a quarter, or by 0.04 × 10²¹ V/m² where it is small.", "The remaining notes are on the crystal's structure and ground state.", "Spin–orbit coupling takes the ground state's density of states at the Fermi level from 0.07 to 0.11 per eV per atom."]}, "run_times": {"this_property": ["r²SCAN+rVV10 single point with electric field gradients, 2 runs (12 atoms, 800 eV cutoff): 53 s (6×6×6 k-mesh) and 2.0 min (8×8×8 k-mesh) on 16 vCPUs (AMD EPYC)."]}}